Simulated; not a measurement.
{"material": "PbTiO₃/Ba₀.₅Sr₀.₅GeO₃ on PbTiO₃(001)", "family": "junctions of perovskite oxides", "design": {"substrate": "PbTiO3", "face": "001", "first": "PbTiO3", "second": "Ba0.5Sr0.5GeO3"}, "junction": "PbTiO₃/Ba₀.₅Sr₀.₅GeO₃ on PbTiO₃(001)", "structure": "perovskite", "substrate": "PbTiO₃", "face": "(001)", "method": {"program": "dft", "version": "0.2.0 for most permittivities and relaxations of superlattices", "settings": "PAW at 520 eV. Each layer is relaxed in r²SCAN as a strained bulk crystal. Its band edges are those of a dielectric-dependent hybrid, which is PBE0 with its share of exact exchange set once to the inverse of the layer's electronic permittivity in r²SCAN. r²SCAN adds the shifts from a finer k-mesh and from spin–orbit coupling. The potentials at the atoms of an r²SCAN superlattice line up the two layers, whose middles are held while the interfaces relax, and the barriers are the mean of its two interfaces'."}, "check_against_measurements": {"summary": "The barrier for holes was compared with five measured junctions (Schafranek et al., 2011; Treske et al., 2015; Baniecki et al., 2017; Kim et al., 2019; Hoffmann et al., 2026), which are too few for a verdict. Two of the five are photoemission values that their authors think 0.3 and 0.4 eV too small, and two more junctions were left out since laboratories disagree. Its mean error was 0.58 eV in a value, more than the measured values' mean size of 0.34 eV, and 0.43 eV in a change between two junctions, which beats predicting no change (0.73 eV) only through one of the five. Two barriers calculated as 1.1 eV were measured as 0.16 and 0.30 eV, and one calculated as −0.54 eV as 0.15 eV. HSE06, which hadn't been chosen beforehand, did better on the same five, with 0.37 eV in a value and 0.16 eV in a change. The barrier for electrons did worse than predicting no change, with a mean error of 1.2 eV on six junctions, whose values were derived from valence offsets and gaps, or from tunnelling fits that their authors call underestimates (Kim et al., 2017 and 2019; Cho et al., 2021). Alloys and the gaps are unchecked.", "properties": {"barrier for holes": {"bar": "missed, with too few cases, an error in a change of 0.43 eV, against a bar of 0.35 and 0.73 for predicting no change, and an error in a value of 0.58 eV, against a bar of 0.17", "least_change_taken_as_resolved": "0.75 eV"}}, "failed": {"barrier for electrons": "an error in a change of 0.83 eV, against a bar of 0.13 and 0.27 for predicting no change"}}, "warnings": "An alloy is one small ordered cell, the interfaces are undoped, and the atoms don't vibrate. Whether a layer could be grown, or would relax its strain, separate or take another structure, is untested. Each bulk layer keeps a centre of inversion, so a ferroelectric is calculated unpolarised. The superlattice's free planes can polarise. In five junctions with a titanate, barring their moves in the plane changed the r²SCAN line-up by up to 0.05 eV. Relaxed in the DFT code's r²SCAN, eleven alloys' lattice constants lay from 0.1% below to 0.8% above the interpolated ones, so an alloy's strains can be out by that much. Two B cations in equal amounts are in rock-salt order, whose gap may be far from a random alloy's. The layers share an AO plane at one interface and a BO₂ plane at the other, and the barriers are the mean of the two. Those planes leave no charge even where the cations' valences differ, so any electron gas is left out.", "definitions": "The barrier for electrons is the second layer's conduction edge less the first's, and that for holes is the first's valence edge less the second's. Of the four methods, the last is the result, and the only one that the check against measurements speaks of. The substrate only sets the lattice in the plane. Strain is positive under tension, against a lattice that in an alloy is interpolated linearly between calculated ones.", "barriers_from_the_first_layer_into_the_second_eV": {"r²SCAN": {"electrons": -2.031, "holes": 0.305}, "HSE06": {"electrons": -2.297, "holes": 0.762}, "dielectric-dependent hybrid": {"electrons": -2.148, "holes": 0.874}, "that hybrid with spin–orbit coupling": {"electrons": -2.108, "holes": 0.867}}, "calculated_alignment": "staggered (type II)", "layers": [{"material": "PbTiO₃", "is_an_ordered_model_of_an_alloy": false, "strains_along_the_cell_vectors_in_the_plane_percent": [0.0, 0.0], "principal_strains_in_the_plane_percent": [-0.0, -0.0], "strain_along_the_growth_percent": -0.04, "mean_bonds_A": {"Ti–O": 1.969}, "mean_B_O_B_angles_degrees": {"in the plane": 175.1, "across the plane": 173.2}, "electronic_permittivity_r2scan": 7.59, "share_of_exact_exchange": 0.132, "orbitals_of_the_edges_r2scan": {"valence": {"O 2p": 0.735, "Pb 6s": 0.264}, "conduction": {"Ti 3d": 0.999}}, "gap_eV": {"r²SCAN": 1.869, "HSE06": 2.681, "dielectric-dependent hybrid": 2.5, "that hybrid with spin–orbit coupling": 2.467}, "structure_before_relaxing_A": {"symbols": ["O", "O", "O", "O", "O", "O", "O", "O", "O", "O", "O", "O", "Ti", "Ti", "Ti", "Ti", "Pb", "Pb", "Pb", "Pb"], "cell": [[5.564, 0.0, 0.0], [0.0, 5.564, 0.0], [0.0, 0.0, 7.869]], "positions": [[1.2519, 1.5301, -0.196717], [4.0339, 1.2519, 0.196717], [1.5301, 4.3121, -0.196717], [4.3121, 4.0339, 0.196717], [0.278211, 0.0, 1.96725], [2.503789, 2.782, 1.96725], [1.2519, 1.5301, 4.131217], [4.0339, 1.2519, 3.737783], [1.5301, 4.3121, 4.131217], [4.3121, 4.0339, 3.737783], [-0.278211, 0.0, 5.90175], [3.060211, 2.782, 5.90175], [0.0, 0.0, 0.0], [2.782, 2.782, 0.0], [0.0, 0.0, 3.9345], [2.782, 2.782, 3.9345], [2.782, 0.0, 1.96725], [0.0, 2.782, 1.96725], [2.782, 0.0, 5.90175], [0.0, 2.782, 5.90175]]}, "structure_after_relaxing_A": {"symbols": ["O", "O", "O", "O", "O", "O", "O", "O", "O", "O", "O", "O", "Ti", "Ti", "Ti", "Ti", "Pb", "Pb", "Pb", "Pb"], "cell": [[5.564, 0.0, 0.0], [0.0, 5.564, 0.0], [0.0, 0.0, 7.865504]], "positions": [[1.386644, 1.395378, 7.780727], [4.168644, 1.386622, 0.084777], [1.395356, 4.177378, 7.780727], [4.177356, 4.168622, 0.084777], [0.11745, 0.000307, 1.966376], [2.66455, 2.782307, 1.966376], [1.386644, 1.395378, 4.017528], [4.168644, 1.386622, 3.847975], [1.395356, 4.177378, 4.017528], [4.177356, 4.168622, 3.847975], [5.44655, -0.000307, 5.899128], [2.89945, 2.781693, 5.899128], [-0.0, 0.0, 0.0], [2.782, 2.782, 0.0], [-0.0, 0.0, 3.932752], [2.782, 2.782, 3.932752], [2.786169, -0.000458, 1.966376], [-0.004169, 2.781542, 1.966376], [2.777831, 0.000458, 5.899128], [0.004169, 2.782458, 5.899128]]}}, {"material": "Ba₀.₅Sr₀.₅GeO₃", "is_an_ordered_model_of_an_alloy": true, "strains_along_the_cell_vectors_in_the_plane_percent": [1.9, 1.9], "principal_strains_in_the_plane_percent": [1.9, 1.9], "strain_along_the_growth_percent": -1.65, "mean_bonds_A": {"Ge–O": 1.945}, "mean_B_O_B_angles_degrees": {"in the plane": 177.0, "across the plane": 179.3}, "electronic_permittivity_r2scan": 5.35, "share_of_exact_exchange": 0.187, "orbitals_of_the_edges_r2scan": {"valence": {"O 2p": 0.999}, "conduction": {"O 2s": 0.219, "O 2p": 0.085, "Ge 4s": 0.69}}, "gap_eV": {"r²SCAN": 0.143, "HSE06": 1.145, "dielectric-dependent hybrid": 1.226, "that hybrid with spin–orbit coupling": 1.227}, "structure_before_relaxing_A": {"symbols": ["O", "O", "O", "O", "O", "O", "O", "O", "O", "O", "O", "O", "Ge", "Ge", "Ge", "Ge", "Ba", "Sr", "Ba", "Sr"], "cell": [[5.564, 0.0, 0.0], [0.0, 5.564, 0.0], [0.0, 0.0, 7.634083]], "positions": [[1.2519, 1.5301, -0.190867], [4.0339, 1.2519, 0.190867], [1.5301, 4.3121, -0.190867], [4.3121, 4.0339, 0.190867], [0.278178, 0.0, 1.908521], [2.503822, 2.782, 1.908521], [1.2519, 1.5301, 4.007908], [4.0339, 1.2519, 3.626174], [1.5301, 4.3121, 4.007908], [4.3121, 4.0339, 3.626174], [-0.278178, 0.0, 5.725562], [3.060178, 2.782, 5.725562], [0.0, 0.0, 0.0], [2.782, 2.782, 0.0], [0.0, 0.0, 3.817041], [2.782, 2.782, 3.817041], [2.782, 0.0, 1.908521], [0.0, 2.782, 1.908521], [2.782, 0.0, 5.725562], [0.0, 2.782, 5.725562]]}, "structure_after_relaxing_A": {"symbols": ["O", "O", "O", "O", "O", "O", "O", "O", "O", "O", "O", "O", "Ge", "Ge", "Ge", "Ge", "Ba", "Sr", "Ba", "Sr"], "cell": [[5.564, 0.0, 0.0], [0.0, 5.564, 0.0], [0.0, 0.0, 7.593797]], "positions": [[1.355426, 1.426626, 7.586997], [4.208379, 1.426342, 0.007678], [1.355621, 4.137658, 7.586118], [4.208574, 4.137374, 0.0068], [0.008495, -0.000789, 1.898449], [2.768486, 2.782556, 1.898449], [1.355426, 1.426626, 3.803699], [4.208379, 1.426342, 3.78922], [1.355621, 4.137658, 3.804577], [4.208574, 4.137374, 3.790098], [5.555505, 0.000789, 5.695348], [2.795514, 2.781444, 5.695348], [-0.0, 0.0, 0.0], [2.782, 2.782, 0.0], [-0.0, 0.0, 3.796898], [2.782, 2.782, 3.796898], [2.782065, 6.1e-05, 1.898449], [0.001989, 2.781969, 1.898449], [2.781935, -6.1e-05, 5.695348], [-0.001989, 2.782031, 5.695348]]}}], "superlattice": {"thicknesses_A": {"Ba₀.₅Sr₀.₅GeO₃": 20.9, "PbTiO₃": 25.6}, "atoms_held": [1, 3, 6, 8, 11, 14, 17, 20, 23, 26, 29, 31, 34, 36, 39, 42, 45, 48, 51, 53, 56, 59, 63, 66, 70, 73, 76, 79, 82, 85, 89, 92, 95, 98, 102, 105, 108, 111, 115, 118], "structure_before_relaxing_A": {"symbols": ["O", "O", "O", "O", "O", "O", "O", "O", "O", "O", "O", "O", "O", "O", "O", "O", "O", "O", "O", "O", "O", "O", "O", "O", "O", "O", "O", "O", "O", "O", "O", "O", "O", "Ge", "Ge", "Ge", "Ge", "Ge", "Ge", "Ge", "Ge", "Ge", "Ge", "Ge", "Ba", "Ba", "Ba", "Sr", "Sr", "Sr", "Ba", "Ba", "Sr", "Sr", "Sr", "O", "O", "O", "O", "O", "O", "O", "O", "O", "O", "O", "O", "O", "O", "O", "O", "O", "O", "O", "O", "O", "O", "O", "O", "O", "O", "O", "O", "O", "O", "O", "O", "O", "O", "O", "O", "O", "O", "O", "Ti", "Ti", "Ti", "Ti", "Ti", "Ti", "Ti", "Ti", "Ti", "Ti", "Ti", "Ti", "Ti", "Pb", "Pb", "Pb", "Pb", "Pb", "Pb", "Pb", "Pb", "Pb", "Pb", "Pb", "Pb", "Pb"], "cell": [[5.564, 0.0, 0.0], [0.0, 5.564, 0.0], [0.0, 0.0, 46.44583]], "positions": [[1.355426, 1.426626, 46.43903], [1.355426, 1.426626, 7.586997], [1.355426, 1.426626, 15.180794], [4.208379, 1.426342, 7.601475], [4.208379, 1.426342, 15.195272], [1.355621, 4.137658, 46.438151], [1.355621, 4.137658, 7.586118], [1.355621, 4.137658, 15.179915], [4.208574, 4.137374, 7.600597], [4.208574, 4.137374, 15.194394], [0.008495, 5.563211, 1.898449], [0.008495, 5.563211, 9.492246], [0.008495, 5.563211, 17.086043], [2.768486, 2.782556, 1.898449], [2.768486, 2.782556, 9.492246], [2.768486, 2.782556, 17.086043], [1.355426, 1.426626, 3.803699], [1.355426, 1.426626, 11.397496], [1.355426, 1.426626, 18.991293], [4.208379, 1.426342, 3.78922], [4.208379, 1.426342, 11.383017], [4.208379, 1.426342, 18.976814], [1.355621, 4.137658, 3.804577], [1.355621, 4.137658, 11.398374], [1.355621, 4.137658, 18.992171], [4.208574, 4.137374, 3.790098], [4.208574, 4.137374, 11.383895], [4.208574, 4.137374, 18.977692], [5.555505, 0.000789, 5.695348], [5.555505, 0.000789, 13.289145], [2.795514, 2.781444, 5.695348], [2.795514, 2.781444, 13.289145], [2.795514, 2.781444, 20.882942], [0.0, 0.0, 0.0], [0.0, 0.0, 7.593797], [0.0, 0.0, 15.187594], [2.782, 2.782, 7.593797], [2.782, 2.782, 15.187594], [0.0, 0.0, 3.796898], [0.0, 0.0, 11.390695], [0.0, 0.0, 18.984492], [2.782, 2.782, 3.796898], [2.782, 2.782, 11.390695], [2.782, 2.782, 18.984492], [2.782065, 6.1e-05, 1.898449], [2.782065, 6.1e-05, 9.492246], [2.782065, 6.1e-05, 17.086043], [0.001989, 2.781969, 1.898449], [0.001989, 2.781969, 9.492246], [0.001989, 2.781969, 17.086043], [2.781935, 5.563939, 5.695348], [2.781935, 5.563939, 13.289145], [5.562011, 2.782031, 5.695348], [5.562011, 2.782031, 13.289145], [5.562011, 2.782031, 20.882942], [1.386644, 1.395378, 22.764541], [1.386644, 1.395378, 30.630045], [1.386644, 1.395378, 38.495549], [4.168644, 1.386622, 22.934095], [4.168644, 1.386622, 30.799599], [4.168644, 1.386622, 38.665103], [4.168644, 1.386622, 0.084777], [1.395356, 4.177378, 22.764541], [1.395356, 4.177378, 30.630045], [1.395356, 4.177378, 38.495549], [4.177356, 4.168622, 22.934095], [4.177356, 4.168622, 30.799599], [4.177356, 4.168622, 38.665103], [4.177356, 4.168622, 0.084777], [0.11745, 0.000307, 24.815694], [0.11745, 0.000307, 32.681198], [0.11745, 0.000307, 40.546702], [2.66455, 2.782307, 24.815694], [2.66455, 2.782307, 32.681198], [2.66455, 2.782307, 40.546702], [1.386644, 1.395378, 26.866846], [1.386644, 1.395378, 34.73235], [1.386644, 1.395378, 42.597854], [4.168644, 1.386622, 26.697293], [4.168644, 1.386622, 34.562797], [4.168644, 1.386622, 42.428301], [1.395356, 4.177378, 26.866846], [1.395356, 4.177378, 34.73235], [1.395356, 4.177378, 42.597854], [4.177356, 4.168622, 26.697293], [4.177356, 4.168622, 34.562797], [4.177356, 4.168622, 42.428301], [5.44655, 5.563693, 20.882942], [5.44655, 5.563693, 28.748446], [5.44655, 5.563693, 36.61395], [5.44655, 5.563693, 44.479454], [2.89945, 2.781693, 28.748446], [2.89945, 2.781693, 36.61395], [2.89945, 2.781693, 44.479454], [0.0, 0.0, 22.849318], [0.0, 0.0, 30.714822], [0.0, 0.0, 38.580326], [2.782, 2.782, 22.849318], [2.782, 2.782, 30.714822], [2.782, 2.782, 38.580326], [2.782, 2.782, 0.0], [0.0, 0.0, 26.78207], [0.0, 0.0, 34.647574], [0.0, 0.0, 42.513078], [2.782, 2.782, 26.78207], [2.782, 2.782, 34.647574], [2.782, 2.782, 42.513078], [2.786169, 5.563542, 24.815694], [2.786169, 5.563542, 32.681198], [2.786169, 5.563542, 40.546702], [5.559831, 2.781542, 24.815694], [5.559831, 2.781542, 32.681198], [5.559831, 2.781542, 40.546702], [2.777831, 0.000458, 20.882942], [2.777831, 0.000458, 28.748446], [2.777831, 0.000458, 36.61395], [2.777831, 0.000458, 44.479454], [0.004169, 2.782458, 28.748446], [0.004169, 2.782458, 36.61395], [0.004169, 2.782458, 44.479454]]}, "structure_after_relaxing_A": {"symbols": ["O", "O", "O", "O", "O", "O", "O", "O", "O", "O", "O", "O", "O", "O", "O", "O", "O", "O", "O", "O", "O", "O", "O", "O", "O", "O", "O", "O", "O", "O", "O", "O", "O", "Ge", "Ge", "Ge", "Ge", "Ge", "Ge", "Ge", "Ge", "Ge", "Ge", "Ge", "Ba", "Ba", "Ba", "Sr", "Sr", "Sr", "Ba", "Ba", "Sr", "Sr", "Sr", "O", "O", "O", "O", "O", "O", "O", "O", "O", "O", "O", "O", "O", "O", "O", "O", "O", "O", "O", "O", "O", "O", "O", "O", "O", "O", "O", "O", "O", "O", "O", "O", "O", "O", "O", "O", "O", "O", "O", "Ti", "Ti", "Ti", "Ti", "Ti", "Ti", "Ti", "Ti", "Ti", "Ti", "Ti", "Ti", "Ti", "Pb", "Pb", "Pb", "Pb", "Pb", "Pb", "Pb", "Pb", "Pb", "Pb", "Pb", "Pb", "Pb"], "cell": [[5.564, 0.0, 0.0], [0.0, 5.564, 0.0], [0.0, 0.0, 46.44583]], "positions": [[1.307538, 1.390424, 46.410011], [1.355426, 1.426626, 7.586997], [1.353803, 1.427163, 15.18767], [4.208379, 1.426342, 7.601475], [4.208426, 1.426942, 15.194664], [1.307065, 4.173518, 46.41015], [1.355621, 4.137658, 7.586118], [1.353567, 4.136797, 15.187252], [4.208574, 4.137374, 7.600597], [4.208307, 4.137047, 15.194143], [-0.010992, 5.563735, 1.90468], [0.008495, 5.563211, 9.492246], [-0.00389, 5.563657, 17.086358], [2.770039, 2.782006, 1.944597], [2.768486, 2.782556, 9.492246], [2.776351, 2.781864, 17.085753], [1.348392, 1.423473, 3.804159], [1.355426, 1.426626, 11.397496], [1.348691, 1.417475, 18.992612], [4.208185, 1.424077, 3.797975], [4.208379, 1.426342, 11.383017], [4.179134, 1.412935, 19.006655], [1.348232, 4.140706, 3.804675], [1.355621, 4.137658, 11.398374], [1.349549, 4.144602, 18.992668], [4.20797, 4.139652, 3.798389], [4.208574, 4.137374, 11.383895], [4.180373, 4.148127, 19.00481], [5.556195, 0.000624, 5.704124], [5.555505, 0.000789, 13.289145], [2.789232, 2.781675, 5.698902], [2.795514, 2.781444, 13.289145], [2.763925, 2.776898, 20.836112], [0.038677, -0.000216, -0.034378], [0.0, 0.0, 7.593797], [-0.001303, -0.00025, 15.186414], [2.782, 2.782, 7.593797], [2.781132, 2.781809, 15.187031], [-0.004738, 0.000175, 3.800544], [0.0, 0.0, 11.390695], [0.034291, 0.000436, 18.983123], [2.787403, 2.782124, 3.811283], [2.782, 2.782, 11.390695], [2.787957, 2.784776, 18.985097], [2.770862, -1.2e-05, 1.905745], [2.782065, 6.1e-05, 9.492246], [2.784269, 0.000157, 17.093152], [0.029354, 2.782345, 1.938348], [0.001989, 2.781969, 9.492246], [-0.001487, 2.781751, 17.076023], [2.77955, 5.564064, 5.698606], [2.781935, 5.563939, 13.289145], [5.563425, 2.781952, 5.704046], [5.562011, 2.782031, 13.289145], [5.604156, 2.784622, 20.85314], [1.304521, 1.417416, 22.801046], [1.386644, 1.395378, 30.630045], [1.321215, 1.406972, 38.520159], [4.105494, 1.378827, 22.81196], [4.168644, 1.386622, 30.799599], [4.104314, 1.3738, 38.63103], [4.176311, 1.379982, -0.011233], [1.311645, 4.146076, 22.805569], [1.395356, 4.177378, 30.630045], [1.326667, 4.16138, 38.521074], [4.118343, 4.165923, 22.80873], [4.177356, 4.168622, 30.799599], [4.110171, 4.183475, 38.631504], [4.17532, 4.185235, -0.011749], [-0.072625, -0.005679, 24.783996], [0.11745, 0.000307, 32.681198], [-0.052464, 0.000573, 40.559865], [2.670001, 2.77187, 24.781315], [2.66455, 2.782307, 32.681198], [2.647797, 2.780585, 40.553985], [1.310727, 1.408671, 26.803531], [1.386644, 1.395378, 34.73235], [1.317577, 1.40743, 42.541932], [4.087591, 1.358067, 26.732405], [4.168644, 1.386622, 34.562797], [4.091011, 1.367019, 42.496352], [1.31795, 4.154885, 26.801792], [1.395356, 4.177378, 34.73235], [1.318902, 4.15882, 42.541177], [4.101968, 4.185538, 26.733733], [4.177356, 4.168622, 34.562797], [4.091714, 4.196257, 42.496019], [5.500742, 5.562534, 20.834054], [5.426613, 5.560613, 28.738364], [5.44655, 5.563693, 36.61395], [5.449602, 5.564376, 44.522802], [2.784604, 2.775236, 28.736636], [2.89945, 2.781693, 36.61395], [2.730049, 2.783208, 44.492519], [0.124861, 0.004557, 22.814278], [0.0, 0.0, 30.714822], [0.09217, 0.001166, 38.575052], [2.879322, 2.788751, 22.811243], [2.782, 2.782, 30.714822], [2.887717, 2.782689, 38.575056], [2.868004, 2.781329, -0.032371], [0.113332, 0.005871, 26.769709], [0.0, 0.0, 34.647574], [0.12742, -3.6e-05, 42.531084], [2.908407, 2.788917, 26.764316], [2.782, 2.782, 34.647574], [2.902862, 2.781229, 42.504417], [3.025718, 5.58717, 24.773559], [2.786169, 5.563542, 32.681198], [3.013044, 5.564334, 40.552562], [5.788221, 2.80018, 24.774916], [5.559831, 2.781542, 32.681198], [5.779212, 2.78241, 40.565458], [2.912815, 0.010007, 20.834539], [2.930076, 0.014833, 28.729048], [2.777831, 0.000458, 36.61395], [2.957587, -0.003288, 44.459498], [0.181012, 2.793628, 28.743532], [0.004169, 2.782458, 36.61395], [0.20362, 2.780593, 44.552136]]}}, "run_times": ["r²SCAN relaxation of a strained layer in the DFT code, 4 runs (20 atoms): 33 to 40 s each on 16 vCPUs (AMD EPYC, Intel Xeon).", "r²SCAN bands and permittivity of a strained layer in the DFT code, 2 runs (20 atoms): 67 to 102 s each on 16 vCPUs (AMD EPYC, Intel Xeon).", "r²SCAN, HSE06, dielectric-dependent hybrid and spin–orbit levels of a strained layer in the DFT code, 2 runs (20 atoms): 101 to 115 s each on 16 vCPUs (AMD EPYC).", "r²SCAN relaxation of the superlattice (120 atoms): 393 s on 16 vCPUs (AMD EPYC)."]}